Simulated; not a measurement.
{"material": "amorphous Sb₅₅Ge₁₀Te₂₆Se₉", "nominal_atomic_percent": {"Ge": 10.0, "Sb": 55.0, "Se": 9.0, "Te": 26.0}, "how_its_cells_were_made": "A learned potential (a NEP) cooled 6 melts of about 100 atoms (starting temperature 1200 K) at 0.7 to 2.1 K/ps, under 0.3 GPa, and another, PET-MAD, annealed them. VASP, in r²SCAN+rVV10 without spin, then relaxed each glass's atoms and volume at 0 K. The melts were cooled under a load, which was chosen to bring six trial glasses near their measured densities. So fast a quench leaves more disorder than a real glass has, and the composition may really crystallise or unmix.", "cell": "Number 2 of 6. One cell's values scatter about the glass's.", "atoms_in_the_cell": {"Ge": 10, "Sb": 56, "Se": 9, "Te": 26}, "structure": {"method": "A learned potential's quench, last relaxed in r²SCAN+rVV10 by our DFT code.", "cubic_cell_side_angstrom": 14.926, "positions_angstrom": {"Ge": [[14.62, 4.14, 0.64], [3.07, 2.41, 12.18], [9.09, 10.96, 10.82], [4.15, 2.45, 7.91], [4.83, 10.71, 9.83], [2.65, 11.74, 2.33], [14.72, 6.24, 10.39], [7.36, 9.49, 7.65], [2.9, 14.16, 2.66], [12.48, 2.6, 2.87]], "Sb": [[13.9, 8.77, 9.82], [13.59, 9.21, 3.59], [1.58, 2.86, 2.0], [10.55, 3.03, 7.85], [2.85, 2.32, 5.57], [7.24, 0.73, 6.43], [10.29, 13.8, 14.14], [3.6, 5.74, 2.94], [13.72, 13.72, 9.33], [10.44, 10.93, 13.3], [5.12, 11.23, 1.42], [5.92, 12.72, 5.08], [11.73, 5.24, 3.32], [5.01, 0.24, 9.1], [1.72, 14.65, 5.01], [10.35, 11.66, 4.89], [10.87, 8.85, 4.59], [14.11, 2.68, 9.63], [8.19, 8.55, 10.01], [13.02, 14.55, 13.43], [11.81, 8.96, 7.39], [2.87, 14.86, 11.05], [3.38, 12.82, 6.4], [6.03, 2.19, 10.95], [11.2, 13.11, 1.83], [0.42, 11.48, 0.85], [5.53, 14.48, 2.76], [2.36, 10.62, 4.75], [1.48, 5.3, 4.92], [6.28, 6.85, 11.89], [4.42, 1.96, 14.6], [9.89, 6.94, 8.27], [5.37, 6.06, 9.27], [8.39, 11.97, 7.01], [7.99, 0.41, 11.98], [3.23, 4.14, 9.84], [1.78, 0.39, 0.49], [8.79, 1.41, 4.0], [0.92, 9.96, 11.82], [7.35, 4.54, 1.57], [12.38, 5.06, 12.91], [11.44, 0.29, 3.92], [12.3, 8.03, 13.04], [14.79, 7.62, 5.66], [6.33, 14.78, 14.38], [4.78, 8.49, 0.41], [7.52, 4.1, 9.41], [6.31, 3.99, 13.85], [6.42, 3.48, 6.85], [0.4, 5.11, 13.14], [14.57, 11.71, 4.7], [1.61, 12.62, 13.4], [4.69, 9.24, 12.06], [1.1, 9.38, 7.99], [13.13, 2.12, 6.88], [8.83, 8.54, 1.42]], "Se": [[0.64, 2.45, 12.59], [14.33, 11.28, 7.24], [12.43, 5.23, 10.29], [12.79, 2.58, 0.5], [6.23, 7.29, 2.18], [12.86, 14.46, 7.0], [4.96, 9.63, 7.7], [13.81, 6.02, 1.92], [14.72, 2.37, 3.81]], "Te": [[4.47, 12.66, 13.42], [12.1, 0.67, 10.76], [7.75, 9.8, 13.99], [13.3, 11.92, 12.46], [0.01, 8.14, 14.0], [5.81, 10.12, 3.98], [8.72, 12.04, 2.64], [5.17, 2.14, 3.95], [8.81, 2.04, 0.88], [0.92, 4.94, 8.26], [3.94, 6.44, 5.65], [6.86, 12.4, 10.19], [2.33, 7.96, 1.8], [12.77, 5.65, 6.06], [11.62, 9.14, 0.67], [14.32, 14.04, 1.5], [7.92, 7.36, 6.23], [4.07, 5.61, 13.48], [9.57, 2.49, 13.08], [9.55, 5.94, 0.51], [1.09, 0.54, 8.88], [2.34, 11.65, 9.64], [10.8, 11.38, 8.71], [9.37, 0.52, 8.24], [9.53, 3.81, 5.28], [2.6, 7.86, 10.79]]}}, "density": {"method": "The volume that VASP's r²SCAN+rVV10 gave after the learned potential's quench.", "known_error": "It was about 4% under the measured density in 32 chalcogenide glasses and films.", "g_per_cm3": 5.78}, "thermal_conductivity": {"method": "Calculated by the harmonic theory of Allen and Feldman, in r²SCAN+rVV10 without spin, by our plane-wave PAW DFT code. That relaxed the cell's atoms again at its volume, to 0.003 eV/Å, and found its force constants by perturbation theory, at 300 eV and Γ. They were interpolated to 4×4×4 wavevectors. The long-ranged forces of the Born charges are left out in this cell, where the filled and empty levels at that k-point, which may be a defect's, lie within 0.5 eV, and the levels there are smeared by 0.05 eV. A mode's diffusivity sums its couplings to the others by the heat flux, and we gave that sum's delta function a Gaussian's standard deviation of 0.3 meV, which is four spacings of the lower half of the modes. The modes have Bose–Einstein statistics, and the structure is frozen at every temperature. Anharmonicity, the long free paths of sound waves, any electrons' heat and a film's interfaces are left out.", "known_error": "It usually reads low, and it failed its check on changes. For about 35 chalcogenide glasses and films at room temperature, it gave a median of about 0.75 of the measured value, and 0.6 to 1.15 for eight in ten. Most bulk selenides read about 0.7, as did Ge₂Sb₂Te₅, the best-measured film, while one laboratory's films and two Te-rich glasses mostly read high. It followed the changes among bulk Ge–Ga–Se glasses, but among like tellurides it did worse than assuming none. Other temperatures are unchecked, and many such glasses soften or crystallise below 600 K.", "at_300_k_w_per_m_k": 0.151, "along_x_y_and_z_at_300_k_w_per_m_k": [0.175, 0.128, 0.15], "by_temperature_w_per_m_k": {"100 K": 0.143, "150 K": 0.148, "200 K": 0.15, "250 K": 0.151, "300 K": 0.151, "400 K": 0.152, "500 K": 0.152, "600 K": 0.152}}, "notes_on_the_results": {"remarks": ["5 of the 6 melts showed Bragg peaks at first, and ended amorphous only when cooled again, faster."]}, "run_times": ["r²SCAN+rVV10 relaxation, perturbation theory and Allen–Feldman sums in our DFT code (101 atoms): 3,188 s on 16 vCPUs (AMD EPYC)."]}